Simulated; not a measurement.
{"formula": "AuTe2I", "space_group": "Pmma", "property": "Seebeck coefficient against doping and temperature", "of": {"carriers": "holes"}, "method": {"name": "Boltzmann equation at a constant relaxation time, on HSE06's bands with spin–orbit coupling, as our own script fitted them to its levels and r²SCAN's", "program": "The DFT code and BoltzTraP2 26.3.1", "known_error": "In our tests on five undoped semimetals at 300 K, it had the wrong sign in two, and missed the measured coefficients by 8 to 79 μV/K, while it gave another, Fe₂VAl, a false gap of about 1 eV. In later tests with the DFT code on ScAs and WSi₂, whose bands overlap by over 1 eV, it had the right signs, and missed their small coefficients by up to 7 μV/K. Our only test on a doped crystal whose bands overlap by over 0.1 eV in r²SCAN was Cu₃SbSe₄, which is really a semiconductor, and there it missed measured coefficients by up to 370 μV/K. Our checks add no k-points between the lines that a note describes, so a value can occasionally be off by several times what they show, above all where many bands cross near an edge, as in a supercell."}, "notes": ["Each mass is that of one parabolic band with as many holes and the same conductivity or Seebeck coefficient. Those are of the holes alone, and count the undoped crystal's own among them.", "The values without an axis are for grains of all orientations side by side.", "While one sign of carrier conducts, the coefficient depends on how the relaxation time changes with energy, and not on its length. The second set of values has scattering in proportion to the density of states, which in doped crystals missed measurements by more, nearly always falling short, and sometimes had the wrong sign. Among undoped semimetals it had the measured sign in CoSi, NbP, NbAs, TaAs and ScAs, but on r²SCAN's bands not in Fe₂VAl.", "Doping only moves the Fermi level in the static crystal's bands, which is crude at 10²¹ per cm³. Phonon drag and polarons are left out, and whether the crystal can be so doped or so heated isn't calculated."], "caution": "Some of these results are doubtful; see the notes after them.", "structure": {"cell": {"a": 12.763, "b": 4.075, "c": 4.764}, "sites": [["Au", "2a", 0, 0, 0], ["Te", "4j", 0.0811, 0.5, 0.3036], ["I", "2e", 0.25, 0, 0.7709]], "relaxed_in": "r²SCAN+rVV10", "starting_structure": "a measured one from the Crystallography Open Database"}, "values": {"net_doping_per_cm3": [1e+18, 1e+19, 1e+20, 1e+21], "seebeck_coefficient_microvolt_per_K": {"300 K": [6, 8, 25, 16], "600 K": [14, 17, 37, 33], "900 K": [18, 20, 38, 49]}, "seebeck_coefficient_with_scattering_by_density_of_states_microvolt_per_K": {"300 K": [42, 40, 20, -21], "600 K": [52, 51, 38, -28], "900 K": [53, 52, 43, -28]}, "seebeck_coefficient_by_axis_microvolt_per_K": {"a": {"300 K": [-57, -58, -64, 69], "600 K": [-86, -87, -88, 124], "900 K": [-89, -88, -79, 154]}, "b": {"300 K": [33, 34, 36, 13], "600 K": [59, 59, 60, 27], "900 K": [68, 69, 71, 41]}, "c": {"300 K": [-47, -43, 5, 18], "600 K": [-76, -72, -21, 35], "900 K": [-88, -85, -48, 50]}}, "conductivity_over_relaxation_time_1e18_per_ohm_m_s": {"300 K": [16, 17, 19, 59], "600 K": [19, 19, 22, 58], "900 K": [23, 23, 25, 57]}, "conductivity_over_relaxation_time_by_axis_1e18_per_ohm_m_s": {"a": {"300 K": [6.3, 6.0, 3.4, 7.4], "600 K": [6.0, 5.8, 4.2, 8.8], "900 K": [6.0, 5.9, 4.9, 10]}, "b": {"300 K": [33, 34, 46, 140], "600 K": [39, 40, 50, 140], "900 K": [47, 48, 56, 130]}, "c": {"300 K": [10, 9.7, 8.5, 31], "600 K": [13, 12, 11, 29], "900 K": [16, 16, 15, 28]}}, "undoped_seebeck_coefficient_microvolt_per_K": {"300 K": 5, "600 K": 14, "900 K": 18}, "undoped_seebeck_coefficient_with_scattering_by_density_of_states_microvolt_per_K": {"300 K": 42, "600 K": 53, "900 K": 53}, "undoped_seebeck_coefficient_by_axis_microvolt_per_K": {"a": {"300 K": -56, "600 K": -86, "900 K": -89}, "b": {"300 K": 33, "600 K": 59, "900 K": 68}, "c": {"300 K": -47, "600 K": -76, "900 K": -88}}, "undoped_conductivity_over_relaxation_time_1e18_per_ohm_m_s": {"300 K": 16, "600 K": 19, "900 K": 23}, "undoped_conductivity_over_relaxation_time_by_axis_1e18_per_ohm_m_s": {"a": {"300 K": 6.3, "600 K": 6.0, "900 K": 6.0}, "b": {"300 K": 33, "600 K": 39, "900 K": 47}, "c": {"300 K": 10, "600 K": 13, "900 K": 16}}, "undoped_carriers_of_each_sign_per_cm3": {"300 K": 5.6e+19, "600 K": 8.4e+19, "900 K": 1.3e+20}, "fermi_level_below_the_valence_band_top_eV": {"300 K": [0.19, 0.2, 0.26, 0.66], "600 K": [0.21, 0.22, 0.27, 0.64], "900 K": [0.23, 0.24, 0.28, 0.62]}, "conductivity_mass_in_electron_masses": {"300 K": [0.15, 0.15, 0.19, 0.48], "600 K": [0.18, 0.18, 0.21, 0.48], "900 K": [0.22, 0.23, 0.25, 0.5]}, "seebeck_mass_in_electron_masses": {"300 K": [0.28, 0.29, 0.35, 0.54], "600 K": [0.33, 0.33, 0.36, 0.56], "900 K": [0.36, 0.36, 0.37, 0.56]}, "highest_power_factor_over_relaxation_time_1e10_W_per_m_K2_s": {"300 K": null, "600 K": 6.5, "900 K": 14}, "doping_at_that_power_factor_per_cm3": {"300 K": null, "600 K": 1e+21, "900 K": 1e+21}, "seebeck_coefficient_at_that_power_factor_microvolt_per_K": {"300 K": null, "600 K": 33, "900 K": 49}, "overlap_of_these_bands_eV": 0.34}, "ground_state": {"method": "r²SCAN+rVV10", "program": "dft", "energy_above_hull_meV_per_atom": 0, "magnetic_order": "none"}, "notes_on_the_results": {"notes": ["The bands are r²SCAN's, corrected by a fit to HSE06's own levels at 38 k-points. Near the edges the fit misses a point that is left out of it by about 8 meV, on average.", "The bands have an overlap of 0.34 eV, against an overlap of 0.36 eV in r²SCAN with spin–orbit coupling. A narrow gap or an overlap can change much with the method, and these results with it. HSE06 was made self-consistent on a thin k-mesh, which can widen a narrow gap by about 0.05 eV.", "The sums count the calculated bands' states within 1.2 eV of the band edges, with BoltzTraP2's limit on the Fermi function's argument (fd._FD_XMAX) set to 60. For the second set, our script finds the mean squared velocity at each energy in bins of 0.005 meV, on up to eight randomly shifted k-meshes.", "BoltzTraP2 interpolated the bands from 1,697 k-points that symmetry leaves distinct, and misses further points near the edges by about 3 meV. The crystal's lattice planes lie up to 12.8 Å apart, so each k-point near a band edge was put on a line of 16 across the zone, at right angles to those planes. As a check, the sums were repeated with lines of half as many, and with a Fourier series that is smoother from one line to the next, and on a coarser mesh of the interpolated bands, each time with other random shifts. That changes the given tables of Seebeck coefficients and conductivities by 2% or less, with a coefficient's size taken as at least 86 μV/K and at most 500. Any that it changes by over 5%, or doesn't give, is null, as is an axis's coefficient wherever its conductivity is. So is any mass or power factor that rests on one, or itself changes by over 10%, or whose best doping isn't settled.", "If the real crystal has a gap, even HSE06 may leave it too narrow or closed, since the structure was relaxed without one, which can move the bonds that set it.", "The undoped crystal's own electrons and holes change the coefficient by 10 μV/K or more up to 10²⁰ per cm³ at 300 K, up to 10²⁰ at 600 K and up to 10²⁰ at 900 K, and the second set's often at heavier doping and lower temperature too. Those values hang on the overlap, and on giving electrons and holes the same relaxation time.", "The undoped values hang on the overlap, and the coefficient above all on the assumption that electrons and holes have the same relaxation time.", "The highest power factor is sought among the dopings of 10¹⁷ to 10²¹ per cm³ that give the coefficient the carriers' own sign, and leave the Fermi level within 0.5 eV of the overlap. At 600 and 900 K it is still rising at one of those limits. At 600 and 900 K its coefficient is under 100 μV/K in size, so the carriers' own conduction of heat would leave a poor thermoelectric.", "The remaining notes are on the crystal's structure and ground state.", "Spin–orbit coupling takes the ground state's density of states at the Fermi level from 0.08 to 0.11 per eV per atom."]}, "run_times": {"this_property": ["r²SCAN single point, 2 runs (8 atoms): 9 s (40 k-points) and 35 s (378 k-points) on 4 vCPUs (Intel Xeon).", "r²SCAN single point with band energies, 2 runs (8 atoms, 168 k-points): 13 s (bands at 516 k-points) and 22 s (bands at 183 k-points) on 16 vCPUs.", "r²SCAN single point with band energies (8 atoms, 168 k-points, bands at 11 k-points): 15 s on 4 vCPUs (Intel Xeon).", "r²SCAN+SOC single point with band energies, 12 runs (8 atoms, 200 k-points): from 18 s (bands at 40 k-points) to 70 s (bands at 86 k-points) on 16 vCPUs, summing to 6.2 min.", "Gaussian-process model of a hybrid's correction to the bands, 3 runs: 3 s each on 4 vCPUs (AMD EPYC), summing to 9 s.", "HSE06+SOC single point with band energies, 2 runs (8 atoms, 18 k-points, light settings): 67 s (bands at 12 k-points) and 1.8 min (bands at 18 k-points) on 16 vCPUs (AMD EPYC).", "r²SCAN+SOC single point with band energies, 10 runs (8 atoms, 200 k-points): from 70 s to 5.1 min (both of those: bands at 102 k-points) on 16 vCPUs (Intel Xeon), summing to 23 min.", "BoltzTraP2, band interpolation and Boltzmann transport, 4 runs (8 atoms, 9 bands): from 49 s (1,072 irreducible k-points) to 68 s (1,697 irreducible k-points) on 4 vCPUs (AMD EPYC), summing to 3.9 min.", "Together these used 8.9 vCPU-hours."]}}